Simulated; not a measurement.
{"material": "amorphous Si₆₃Y₃₇ oxynitride with 32% N", "nominal_atomic_percent": {"N": 19.52, "O": 41.49, "Si": 24.56, "Y": 14.43}, "how_its_cells_were_made": "The learned potential PET-MAD-S 1.6 cooled 6 melts of about 100 atoms (starting temperature 3800 to 4300 K) at 83 to 94 K/ps, with its pressure corrected to DFT's, to 45% of their starting temperature, and then to 300 K in a few ps. VASP, in r²SCAN+rVV10 without spin, then relaxed each glass's atoms and volume at 0 K. Springs kept the hot anions from pairing. So fast a quench leaves more disorder than a real glass has, and the composition may really crystallise or unmix.", "cell": "Number 2 of 6. One cell's values scatter about the glass's.", "atoms_in_the_cell": {"N": 19, "O": 42, "Si": 24, "Y": 15}, "structure": {"method": "A learned potential's quench, last relaxed in r²SCAN+rVV10 by our DFT code.", "cubic_cell_side_angstrom": 10.853, "positions_angstrom": {"N": [[10.26, 5.95, 5.51], [8.48, 7.73, 9.39], [7.87, 0.4, 2.6], [9.92, 1.64, 1.09], [5.76, 8.53, 6.75], [4.16, 1.52, 8.82], [1.09, 7.07, 2.01], [7.48, 1.12, 10.74], [0.81, 4.79, 0.31], [3.19, 7.71, 0.14], [6.19, 9.97, 4.24], [6.95, 0.87, 8.0], [10.19, 4.91, 2.71], [2.28, 0.42, 10.69], [10.75, 0.76, 6.27], [5.28, 2.9, 6.75], [9.0, 9.68, 0.8], [6.03, 5.77, 7.73], [7.13, 1.94, 4.78]], "O": [[8.83, 10.24, 8.98], [3.68, 7.27, 2.85], [10.67, 3.4, 6.59], [2.14, 2.43, 5.89], [7.05, 6.5, 5.62], [2.31, 9.35, 2.25], [9.14, 7.32, 3.52], [6.43, 6.17, 2.99], [5.72, 7.83, 10.04], [8.59, 10.76, 5.2], [0.18, 2.47, 4.16], [10.76, 10.18, 3.66], [5.33, 4.98, 0.78], [10.49, 5.46, 8.18], [1.82, 5.19, 6.79], [2.88, 4.96, 3.85], [3.02, 3.1, 0.59], [4.41, 1.95, 4.17], [2.21, 1.23, 2.32], [0.11, 8.97, 9.89], [8.18, 4.74, 4.26], [5.31, 9.14, 1.44], [7.51, 6.58, 0.89], [7.79, 3.91, 7.23], [1.31, 2.94, 9.34], [3.73, 9.48, 4.9], [10.52, 9.05, 5.93], [2.28, 7.16, 5.19], [4.76, 6.46, 5.08], [5.78, 3.75, 9.22], [7.4, 3.87, 1.66], [1.39, 7.65, 7.76], [3.83, 6.8, 7.39], [4.58, 1.21, 1.28], [8.44, 4.99, 9.82], [9.3, 1.89, 8.73], [5.7, 4.21, 4.52], [4.98, 0.22, 6.5], [2.47, 10.37, 8.11], [2.87, 4.92, 9.45], [10.02, 6.64, 0.39], [4.52, 9.94, 9.79]], "Si": [[8.57, 0.52, 1.08], [0.14, 5.76, 1.53], [5.35, 1.33, 7.61], [0.15, 5.03, 6.7], [7.33, 0.36, 4.16], [6.24, 4.08, 7.69], [5.16, 9.68, 5.63], [6.67, 5.33, 1.59], [2.57, 7.8, 1.75], [9.32, 9.07, 10.1], [3.42, 6.41, 4.17], [3.28, 0.15, 9.34], [5.43, 6.88, 6.55], [8.58, 6.44, 10.5], [10.19, 10.45, 5.16], [4.6, 8.68, 0.04], [0.54, 2.19, 5.72], [2.01, 3.93, 10.44], [2.35, 6.79, 6.81], [3.02, 1.46, 0.9], [6.7, 5.46, 4.44], [5.61, 2.66, 5.0], [9.47, 5.75, 4.0], [8.1, 0.91, 9.22]], "Y": [[5.85, 2.67, 0.27], [9.07, 2.84, 2.91], [2.95, 3.18, 7.77], [0.61, 10.66, 1.4], [0.54, 9.82, 7.82], [1.14, 6.9, 9.88], [8.43, 6.09, 7.48], [2.48, 2.93, 3.71], [6.54, 9.3, 8.62], [4.17, 10.47, 3.03], [7.41, 8.73, 2.42], [10.0, 3.3, 10.19], [4.82, 5.89, 9.69], [0.4, 8.0, 4.08], [8.57, 1.94, 6.59]]}}, "density": {"method": "The volume that VASP's r²SCAN+rVV10 gave after the learned potential's quench.", "known_error": "It was 4% from the measured density (root mean square) in 45 oxide glasses and dense films.", "g_per_cm3": 3.83}, "thermal_conductivity": {"method": "Calculated by the harmonic theory of Allen and Feldman, in r²SCAN+rVV10 without spin, by our plane-wave PAW DFT code. That relaxed the cell's atoms again at its volume, to 0.003 eV/Å, and found its force constants by perturbation theory, at 500 eV and Γ. They were interpolated to 4×4×4 wavevectors, with the long-ranged forces of the Born charges. A mode's diffusivity sums its couplings to the others by the heat flux, and we gave that sum's delta function a Gaussian's standard deviation of 1.4 meV, which is four spacings of the lower half of the modes. The modes have Bose–Einstein statistics, and the structure is frozen at every temperature. Anharmonicity, the long free paths of sound waves, any electrons' heat and a film's interfaces are left out.", "known_error": "It usually reads low, and it failed its check on films. For about 55 bulk oxide glasses at room temperature, it gave a median 0.8 of the measured value, and 0.65 to 1.1 for eight in ten. About a quarter of those were measured as diffusivities, which we multiplied by our own heat capacities. For 19 oxide and nitride films the median was 0.8 too, but that range was 0.5 to 1.6, and it predicted the changes between one laboratory's films no better than assuming none. In–Zn and In–Ga–Zn oxides read 0.45 to 0.75, and no oxide of Hf or Zr could be checked. Other temperatures are nearly unchecked, and the cold values can be much lower still, as Si₃N₄'s was at 100 K.", "at_300_k_w_per_m_k": 0.805, "along_x_y_and_z_at_300_k_w_per_m_k": [0.739, 0.86, 0.815], "by_temperature_w_per_m_k": {"100 K": 0.407, "150 K": 0.559, "200 K": 0.667, "250 K": 0.746, "300 K": 0.805, "400 K": 0.883, "500 K": 0.931, "600 K": 0.962}}, "dielectric_response": {"method": "Perturbation theory in r²SCAN+rVV10 by our DFT code, on a shifted 2×2×2 mesh, with the ions' part from the harmonic modes at Γ. One soft mode can dominate that part in a cell.", "known_error": "These weren't themselves checked against measurements. In 356 oxide cells both constants were a median 2% above those of a method in VASP, whose static constant erred by about 25% against measured oxides. That one was 1.6 to 1.8 times too high for five of nine films with much La or Zr, and only 0.4 to 0.6 of the four highest measured constants, those of Nb₂O₅, SrTa₂O₆, LaLuO₃ and a bismuth borate.", "electronic_dielectric_constant": 3.53, "static_dielectric_constant": 14.1, "mean_born_charges_e": {"N": -2.44, "O": -2.04, "Si": 3.18, "Y": 3.71}}, "run_times": ["r²SCAN+rVV10 relaxation, perturbation theory with a field and Allen–Feldman sums in our DFT code (100 atoms): 396 s on 16 vCPUs (AMD EPYC)."]}